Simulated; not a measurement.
{"formula": "Cs3Ca2PaSe6", "space_group": "C2/m", "property": "electric field gradients and quadrupole couplings", "method": {"name": "r²SCAN+rVV10", "program": "dft", "known_error": "In our tests on 74 crystals, 83 quadrupole couplings of various elements lay typically 10% from the measured ones, and within 25% four times in five, though small ones can be far off."}, "notes": ["The gradients are for atoms at rest. Vzz is the tensor's principal value of largest size. A coupling is the size of eQVzz/h, for the isotope's tabulated quadrupole moment Q (Stone, IAEA, INDC(NDS)-0833, 2021). A site's number counts its element's sites in the structure's order. The gradients are calculated with harder PAW data than usual, which can change the gradients at elements other than Pa by about a tenth.", "Spin–orbit coupling is left out, which can move the gradients at and beside Pa. In our tests it moved some heavy elements' by next to nothing, and Bi's in Bi₂Se₃ by over half.", "The remaining notes are on the crystal's structure and ground state.", "Few compounds of Pa have been made, so a missing competing phase is likelier than usual.", "The gap in r²SCAN+rVV10 is typically 20 to 30% too narrow, by our tests.", "With spin–orbit coupling a gap in r²SCAN+rVV10 is usually too narrow, so it needn't be nearer the real one than the gap without."], "values": {"sites": {"Cs1": {"Vzz_1e21_V_per_m2": -15.0, "asymmetry": 0.04, "isotope": "133Cs", "quadrupole_coupling_size_MHz": 1.25, "highest_NQR_line_MHz": 0.267}, "Cs2": {"Vzz_1e21_V_per_m2": -14.5, "asymmetry": 0.04, "isotope": "133Cs", "quadrupole_coupling_size_MHz": 1.2, "highest_NQR_line_MHz": 0.257}, "Ca": {"Vzz_1e21_V_per_m2": 0.73, "asymmetry": 0.26, "isotope": "43Ca", "quadrupole_coupling_size_MHz": 0.721, "highest_NQR_line_MHz": 0.153}, "Pa": {"Vzz_1e21_V_per_m2": 7.05, "asymmetry": 0.23, "Vzz_axis": "at 58° to its shortest bond (to Se)"}, "Se1": {"Vzz_1e21_V_per_m2": -0.127, "asymmetry": 0.47}, "Se2": {"Vzz_1e21_V_per_m2": -0.24, "asymmetry": 0.46}}}, "structure": {"cell": {"a": 7.415, "b": 12.826, "c": 8.637, "beta": 106.48}, "sites": [["Cs", "2a", 0, 0, 0], ["Cs", "4g", 0, 0.3254, 0], ["Ca", "4h", 0, 0.166, 0.5], ["Pa", "2d", 0, 0.5, 0.5], ["Se", "4i", 0.2503, 0, 0.6903], ["Se", "8j", 0.2191, 0.3429, 0.6864]], "relaxed_in": "r²SCAN+rVV10", "starting_structure": "a calculated one from the Alexandria database"}, "ground_state": {"method": "r²SCAN+rVV10", "program": "dft", "energy_above_hull_meV_per_atom": 0, "magnetic_order": "none"}, "run_times": {"this_property": ["r²SCAN+rVV10 single point with electric field gradients (12 atoms, 100 k-points, 800 eV cutoff): 52 s on 16 vCPUs (AMD EPYC)."]}}